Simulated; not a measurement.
{"formula": "Ag5IO6", "space_group": "R-3c", "property": "the gap and the moments in a hybrid functional", "method": {"name": "a hybrid functional, starting from the crystal as relaxed in r²SCAN", "program": "dft", "settings": {"hybrid": "r2SCAN0"}, "run_in": "r²SCAN0", "as_run": ["The DFT code calculated the crystal as relaxed in r²SCAN, with no atom moved, in r²SCAN0, which has 25% exact exchange at every range, with the rest of exchange and correlation from r²SCAN."], "in_general": "Bands and any moments are made self-consistent in the hybrid from the ground state's magnetic order, with atoms held and without spin–orbit coupling. The less a crystal screens, the more exact exchange it needs. In our tests against 125 nonmagnetic solids' measured gaps, HSE06 was mostly nearer where PBE0 gave under 5 eV, which averaged 0.5 too wide. PBE0 was nearer above. Beyond 6.5 eV both fell short. The DFT code gives the levels and the moments, and our own scripts find the band edges among them."}, "notes": ["The DFT code calculated the crystal as relaxed in r²SCAN, with no atom moved, in r²SCAN0, which has 25% exact exchange at every range, with the rest of exchange and correlation from r²SCAN."], "values": {"band_gap_by_r²SCAN0_in_eV": 2.09}, "structure": {"cell": {"a": 5.9, "c": 32.557}, "sites": [["Ag", "12c", 0, 0, 0.1486], ["Ag", "18e", 0.2962, 0, 0.25], ["I", "6b", 0, 0, 0], ["O", "36f", 0.051, 0.2873, 0.4666]], "relaxed_in": "r²SCAN", "starting_structure": "a measured one from the Crystallography Open Database"}, "notes_on_the_results": {"notes": ["Band gap (r²SCAN0): 2.09 eV, indirect, from the zone-boundary point k = (0, 0.5, 1) to Γ. The least direct gap is 2.17 eV, at Γ. r²SCAN's own gap is 0.31 eV, and its least direct gap is 0.37 eV. Here k is in the reciprocal axes of the conventional cell."]}, "run_times": {"this_calculation": ["r²SCAN0 single point (24 atoms, 49 k-points): 31 s on 16 vCPUs (AMD EPYC).", "r²SCAN0 single point with band energies (24 atoms, 49 k-points, bands at 4 k-points): 76 s on 16 vCPUs (Intel Xeon).", "Together these used 29 vCPU-minutes."]}}